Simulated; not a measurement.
{"formula": "CaSeO4", "space_group": "Cmce", "property": "dielectric response", "method": {"name": "r²SCAN perturbation theory, at 0 K", "program": "dft", "known_error": "In our tests against measurements, in r²SCAN, electronic permittivities of main-group and closed-shell compounds were typically 4% too high (65 crystals), and static ones under 20 were 4% off (85, mostly measured at room temperature)."}, "notes": ["The indices and the reflectance, at normal incidence, hold well below the gap and above the vibrations, and the polarisability is by Clausius and Mossotti's relation. A single permittivity is a mean over directions, and the single index and the reflectance follow from the mean electronic permittivity. The principal indices are listed lowest first, and the birefringence is their spread.", "Tensors have x along a and y in the plane of a and b, and a Born tensor is that of the atom at its site's listed position, with a row for each direction of the field. An element's sites are numbered in the structure's order.", "The listed frequencies are harmonic, at Γ and transverse, with each degenerate set given once. Stability away from Γ wasn't calculated.", "The remaining notes are on the crystal's structure and ground state.", "The gap in r²SCAN is typically 20 to 30% too narrow, by our tests."], "structure": {"cell": {"a": 7.204, "b": 14.414, "c": 6.376}, "sites": [["Ca", "8f", 0, 0.1247, 0.1204], ["Se", "8f", 0, 0.1233, 0.6165], ["O", "8f", 0, 0.0389, 0.7899], ["O", "8f", 0, 0.2184, 0.759], ["O", "16g", 0.1786, 0.1192, 0.4563]], "relaxed_in": "r²SCAN", "starting_structure": "a calculated one from the Materials Project"}, "values": {"static_permittivity": 7.29, "electronic_permittivity": 2.84, "ionic_permittivity": 4.45, "refractive_index": 1.68, "principal_refractive_indices": [1.658, 1.658, 1.737], "birefringence": 0.079, "reflectance_below_the_gap": 0.065, "electronic_polarisability_Å3_per_formula_unit": 7.51, "static_permittivity_tensor": [[6.54, 0, 0], [0, 7.14, 0], [0, 0, 8.17]], "electronic_permittivity_tensor": [[2.75, 0, 0], [0, 2.75, 0], [0, 0, 3.02]], "born_charges_e": [{"site": "Ca", "mean": 2.62, "tensor": [[2.56, 0, 0], [0, 2.45, 0.06], [0, -0.2, 2.85]]}, {"site": "Se", "mean": 3.38, "tensor": [[3.28, 0, 0], [0, 3.23, -0.07], [0, -0.13, 3.63]]}, {"site": "O1", "mean": -1.52, "tensor": [[-0.92, 0, 0], [0, -1.88, 0.53], [0, 0.49, -1.76]]}, {"site": "O2", "mean": -1.41, "tensor": [[-0.9, 0, 0], [0, -1.9, -0.2], [0, -0.27, -1.42]]}, {"site": "O3", "mean": -1.53, "tensor": [[-2.0, -0.01, 0.51], [0.03, -0.95, -0.02], [0.42, 0.04, -1.65]]}], "infrared_active_frequencies_cm-1": [118, 125, 127, 159, 178, 194, 203, 204, 247, 252, 270, 291, 356, 372, 375, 409, 427, 457, 483, 856, 861, 863, 868, 870, 898, 920], "permittivity_that_each_adds": [0.06, 0.01, 0.01, 0.26, 0.75, 0.65, 0.01, 0.25, 1.15, 0.22, 0.05, 0.01, 0.2, 0.22, 0.01, 0.0, 0.0, 0.16, 0.0, 0.16, 0.13, 0.0, 0.0, 0.03, 0.1, 0.0], "other_optical_frequencies_cm-1": [58, 97, 101, 102, 112, 121, 125, 125, 126, 150, 156, 157, 164, 169, 178, 185, 229, 237, 240, 240, 245, 254, 270, 312, 314, 360, 380, 412, 415, 421, 422, 423, 479, 480, 855, 866, 868, 874, 884, 886, 887, 892, 908], "highest_polar_longitudinal_frequency_cm-1": 956}, "ground_state": {"method": "r²SCAN", "program": "dft", "energy_above_hull_meV_per_atom": 0, "magnetic_order": "none"}, "notes_on_the_results": {"notes": ["Of the 4.45 that the ions add to the mean permittivity, 1.15 comes from the vibration at 247 cm⁻¹ (kinetic energy 72% Ca and 22% O), 0.75 from that at 178 cm⁻¹ (56% Ca and 37% O) and 0.65 from that at 194 cm⁻¹ (51% Ca and 43% O). The lowest vibration that adds 0.1 or more is at 159 cm⁻¹ (88% Ca and 10% O), and adds 0.26. The polar vibrations' mean frequency, weighted by what each adds and taken over inverse squares, is 226 cm⁻¹. That leaves out those under 159 cm⁻¹, which together add only 0.08.", "The lowest optical vibration's kinetic energy is 44% Se, 33% O and 23% Ca, and the highest one's 80% O and 20% Se.", "The structure's symmetry forbids piezoelectricity."]}, "run_times": {"this_property": ["r²SCAN DFPT Γ-point phonons, permittivity and Born charges with their ground state (24 atoms, 36 k-points, 36-point k-mesh for the density and further k-points of its own for the field's response): 42 s on 16 vCPUs (AMD EPYC)."]}}